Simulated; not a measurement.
{"formula": "AsTe2", "space_group": "P2_1", "property": "refractive index and optical absorption", "method": {"name": "r²SCAN+rVV10 by independent particles, moved to HSE06's gap, without excitons, local fields, phonons or spin–orbit coupling", "program": "dft", "known_error": "In our tests on 54 crystals with direct gaps over 1.2 eV, it missed the refractive index measured below the gap by 3% on average, while Abbe numbers were about a quarter too high, and absorption near the edge was often only half the measured."}, "notes": ["Coordinates of k are in the reciprocal axes of the conventional cell.", "The remaining notes are on the crystal's structure and ground state.", "With spin–orbit coupling a gap in r²SCAN+rVV10 is usually too narrow, so it needn't be nearer the real one than the gap without."], "caution": "Some of these results are doubtful; see the notes after them.", "structure": {"cell": {"a": 7.963, "b": 11.249, "c": 8.626, "beta": 105.52}, "sites": [["As", "2a", 0.0656, 0.0053, 0.1527], ["As", "2a", 0.05, 0.5, 0.3829], ["As", "2a", 0.2467, 0.7815, 0.9248], ["As", "2a", 0.3503, 0.7873, 0.4592], ["Te", "2a", 0.0087, 0.7731, 0.636], ["Te", "2a", 0.018, 0.7767, 0.1162], ["Te", "2a", 0.2832, 0.0101, 0.9571], ["Te", "2a", 0.2866, 0.0137, 0.4448], ["Te", "2a", 0.2708, 0.4972, 0.6808], ["Te", "2a", 0.2853, 0.5172, 0.2037], ["Te", "2a", 0.4189, 0.2744, 0.7193], ["Te", "2a", 0.4368, 0.294, 0.2401]], "relaxed_in": "r²SCAN+rVV10", "starting_structure": "a guess, made by putting other elements into another crystal's structure, and relaxing or resizing it with learned potentials"}, "values": {"refractive_index_at_long_wavelengths": 4.32, "electronic_permittivity": 18.6, "refractive_index_at_589_nm": 5.46, "refractive_index_at_589_nm_by_polarisation": {"along b": 4.55, "at 33° from a": 5.47, "at 18° from c": 6.24}, "birefringence_at_long_wavelengths": 0.472, "birefringence_at_589_nm": 1.697, "abbe_number": null, "onset_of_direct_absorption_at_1_per_μm_eV": 0.53, "onset_above_band_gap_eV": 0.11, "onset_of_direct_absorption_at_10_per_μm_eV": 1.53, "direct_absorption_at_589_nm_per_μm": 37, "efficiency_of_an_ideal_solar_cell_0.5_μm_thick_by_direct_absorption_percent": 10.4}, "ground_state": {"method": "r²SCAN+rVV10", "program": "dft", "energy_above_hull_meV_per_atom": 48, "magnetic_order": "none"}, "notes_on_the_results": {"notes": ["Every transition is moved up by 0.32 eV, which makes the least direct gap 0.51 eV, as in HSE06. The band gap in HSE06 is 0.43 eV, and without phonons nothing is absorbed between the two.", "The transition across r²SCAN+rVV10's least direct gap, at a point near k = (0.16, 0, −0.08), is weak: its Kane energy 2|p|²/m is 0.13 eV, as a mean over polarisations. The first transition at that point whose mean Kane energy is 1 eV or more lies 1.24 eV higher.", "Some polarisation reaches 1 per μm at 0.51 eV, and at 0.74 eV all of them do, a spread of 0.23 eV. The first polarisation lies at 24° from a and the last at 35° from c, 85° apart. In between, the strongest absorption falls back to 1.6 per μm, at 0.64 eV.", "Up to 8 eV, the mean ε₂, smoothed by 0.1 eV, has a peak of 29 at 2.4 eV.", "Light of 589 nm lies above the direct gap, so the index there is the real part of a complex one, which we haven't tested and which can change fast with the wavelength. The mean index doesn't rise from 656 nm to 486, where it is 5.28 and 4.35, so it has no Abbe number.", "Sunlight (AM1.5G) offers 66.8 mA/cm² above the band gap of 0.43 eV, of which a film 500 nm thick on a mirror, with no reflection at its front, absorbs 63.3 by direct transitions. With only the radiative loss of a perfect absorber with that gap, a film's efficiency would be 10.4%. That is as uncertain as the absorption near the edge.", "The shift exceeds the gap that it corrects, so the strength of the absorption near the edge is uncertain. Local fields would lower the index and the absorption most for light polarised perpendicular to its chains. If p, d or f levels of Te form a band edge, spin–orbit coupling mixes them, which can brighten a weak or forbidden transition, though not one that parity forbids, and can shrink the spread between polarisations.", "Spin–orbit coupling, which is left out, narrows the least direct gap by 0.15 eV, and may move the onsets by as much. A solar cell's efficiency could be far from this one.", "Spin–orbit coupling may invert these bands, which would make this spectrum's edge false.", "The onsets share the error of HSE06's gap. In our tests on 27 semiconductors to which it gave under 1 eV, HSE06 missed the measured gap by 0.2 eV on average.", "The remaining notes are on the crystal's structure and ground state.", "In r²SCAN+rVV10, a gap as narrow as this crystal's is often half the real one, or less.", "Spin–orbit coupling takes the ground state's density of states at the Fermi level from 0.00 to 0.02 per eV per atom."]}, "run_times": {"this_property": ["HSE06 single point with band energies, 3 runs (24 atoms, 20 k-points): from 92 s (bands at 10 k-points) to 2.1 min (bands at 9 k-points) on 32 vCPUs (AMD EPYC), summing to 5.5 min.", "r²SCAN+rVV10 single point with independent-particle optics (24 atoms, 48 k-points, 24-point k-mesh for the optics, 317 bands, k·p interpolation between the k-points): 99 s on 16 vCPUs (AMD EPYC).", "r²SCAN+rVV10 single point with independent-particle optics (24 atoms, 48 k-points, 1 k-point for the optics, 32 empty bands): 64 s on 16 vCPUs (AMD EPYC).", "Together these used 3.6 vCPU-hours."]}}